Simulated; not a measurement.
{"material": "amorphous Si₇₂Y₂₈ oxynitride with 60% N", "nominal_atomic_percent": {"N": 35.32, "O": 23.54, "Si": 29.62, "Y": 11.52}, "how_its_cells_were_made": "The learned potential PET-MAD-S 1.6 cooled 6 melts of about 101 atoms (starting temperature 3700 to 4100 K) at 81 to 91 K/ps, with its pressure corrected to DFT's, to 45% of their starting temperature, and then to 300 K in a few ps. VASP, in r²SCAN+rVV10 without spin, then relaxed each glass's atoms and volume at 0 K. Springs kept the hot anions from pairing. So fast a quench leaves more disorder than a real glass has, and the composition may really crystallise or unmix.", "cell": "Number 3 of 6. One cell's values scatter about the glass's.", "atoms_in_the_cell": {"N": 35, "O": 24, "Si": 30, "Y": 11}, "structure": {"method": "A learned potential's quench, last relaxed in r²SCAN+rVV10 by our DFT code.", "cubic_cell_side_angstrom": 10.831, "positions_angstrom": {"N": [[1.19, 5.02, 10.2], [4.34, 7.53, 6.43], [10.14, 3.89, 8.16], [6.53, 5.89, 5.86], [10.23, 6.73, 3.14], [10.57, 2.37, 5.8], [3.78, 1.11, 0.53], [6.56, 7.25, 8.37], [0.68, 9.11, 8.94], [7.42, 3.66, 0.83], [0.35, 10.71, 5.17], [8.8, 0.55, 4.23], [2.57, 9.38, 5.92], [10.51, 5.31, 5.74], [8.51, 6.55, 1.31], [1.94, 6.13, 4.09], [0.28, 6.56, 8.27], [4.97, 9.92, 4.54], [4.72, 5.04, 7.59], [2.51, 6.77, 1.53], [3.93, 2.62, 6.65], [4.79, 9.78, 1.71], [6.72, 8.22, 2.79], [0.12, 7.37, 0.34], [8.29, 1.85, 9.36], [2.0, 2.67, 0.37], [8.7, 1.31, 1.65], [3.95, 7.85, 3.61], [1.89, 3.99, 7.71], [10.06, 2.96, 10.77], [0.11, 7.8, 5.55], [0.66, 4.67, 1.78], [8.81, 0.36, 6.92], [4.47, 3.88, 1.01], [6.69, 8.3, 0.1]], "O": [[7.9, 5.45, 3.9], [7.18, 8.61, 5.9], [9.43, 9.09, 2.0], [0.11, 1.24, 8.71], [8.08, 3.15, 3.78], [4.16, 4.95, 4.96], [6.08, 3.3, 5.3], [7.52, 9.87, 8.9], [6.45, 1.01, 3.2], [4.03, 6.88, 9.42], [5.86, 6.04, 1.31], [4.1, 3.02, 9.25], [9.02, 7.92, 9.45], [3.69, 2.72, 3.93], [6.42, 1.03, 7.55], [8.25, 3.86, 6.33], [6.04, 4.95, 9.77], [4.08, 9.53, 9.98], [6.22, 0.41, 10.76], [1.4, 8.83, 3.48], [8.75, 6.95, 6.83], [1.87, 0.79, 2.44], [2.32, 0.19, 8.38], [1.07, 0.09, 0.07]], "Si": [[5.2, 8.91, 3.14], [6.0, 4.51, 0.58], [3.93, 8.66, 5.23], [1.08, 9.2, 5.18], [7.98, 1.63, 3.2], [3.5, 3.78, 7.85], [2.09, 1.06, 0.86], [7.84, 0.5, 8.26], [0.69, 3.72, 0.37], [1.14, 6.07, 0.75], [4.83, 5.98, 6.09], [9.91, 2.49, 9.11], [7.14, 7.21, 6.77], [4.77, 10.61, 0.16], [2.37, 7.44, 3.13], [10.64, 7.78, 9.49], [0.97, 10.72, 9.24], [3.7, 2.8, 0.01], [4.42, 3.34, 5.23], [7.45, 8.32, 9.43], [7.35, 4.4, 5.01], [5.32, 6.11, 8.82], [8.4, 2.39, 0.32], [9.96, 3.8, 6.41], [0.36, 6.36, 4.49], [7.03, 7.22, 1.37], [9.81, 0.82, 5.64], [0.74, 4.89, 8.56], [9.85, 7.51, 1.66], [10.34, 6.74, 6.75]], "Y": [[4.28, 7.75, 0.52], [6.92, 10.77, 5.54], [7.34, 10.19, 1.41], [6.38, 3.15, 7.83], [10.65, 10.73, 2.86], [1.73, 1.58, 6.72], [4.22, 0.78, 3.04], [2.93, 8.74, 8.12], [8.34, 7.53, 4.21], [2.85, 4.56, 2.75], [9.13, 4.64, 2.28]]}}, "density": {"method": "The volume that VASP's r²SCAN+rVV10 gave after the learned potential's quench.", "known_error": "It was 4% from the measured density (root mean square) in 45 oxide glasses and dense films.", "g_per_cm3": 3.52}, "thermal_conductivity": {"method": "Calculated by the harmonic theory of Allen and Feldman, in r²SCAN+rVV10 without spin, by our plane-wave PAW DFT code. That relaxed the cell's atoms again at its volume, to 0.003 eV/Å, and found its force constants by perturbation theory, at 500 eV and Γ. They were interpolated to 4×4×4 wavevectors, with the long-ranged forces of the Born charges. A mode's diffusivity sums its couplings to the others by the heat flux, and we gave that sum's delta function a Gaussian's standard deviation of 1.5 meV, which is four spacings of the lower half of the modes. The modes have Bose–Einstein statistics, and the structure is frozen at every temperature. Anharmonicity, the long free paths of sound waves, any electrons' heat and a film's interfaces are left out.", "known_error": "It usually reads low, and it failed its check on films. For about 55 bulk oxide glasses at room temperature, it gave a median 0.8 of the measured value, and 0.65 to 1.1 for eight in ten. About a quarter of those were measured as diffusivities, which we multiplied by our own heat capacities. For 19 oxide and nitride films the median was 0.8 too, but that range was 0.5 to 1.6, and it predicted the changes between one laboratory's films no better than assuming none. In–Zn and In–Ga–Zn oxides read 0.45 to 0.75, and no oxide of Hf or Zr could be checked. Other temperatures are nearly unchecked, and the cold values can be much lower still, as Si₃N₄'s was at 100 K.", "at_300_k_w_per_m_k": 0.96, "along_x_y_and_z_at_300_k_w_per_m_k": [0.953, 1.0, 0.926], "by_temperature_w_per_m_k": {"100 K": 0.409, "150 K": 0.612, "200 K": 0.764, "250 K": 0.877, "300 K": 0.96, "400 K": 1.07, "500 K": 1.14, "600 K": 1.18}}, "dielectric_response": {"method": "Perturbation theory in r²SCAN+rVV10 by our DFT code, on a shifted 2×2×2 mesh, with the ions' part from the harmonic modes at Γ. One soft mode can dominate that part in a cell.", "known_error": "These weren't themselves checked against measurements. In 356 oxide cells both constants were a median 2% above those of a method in VASP, whose static constant erred by about 25% against measured oxides. That one was 1.6 to 1.8 times too high for five of nine films with much La or Zr, and only 0.4 to 0.6 of the four highest measured constants, those of Nb₂O₅, SrTa₂O₆, LaLuO₃ and a bismuth borate.", "electronic_dielectric_constant": 3.74, "static_dielectric_constant": 11.2, "mean_born_charges_e": {"N": -2.46, "O": -2.1, "Si": 3.21, "Y": 3.66}}, "run_times": ["r²SCAN+rVV10 relaxation, perturbation theory with a field and Allen–Feldman sums in our DFT code (100 atoms): 496 s on 16 vCPUs (AMD EPYC)."]}